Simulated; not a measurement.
{"material": "Be on Ga₂AsSb(001)", "family": "semiconductors under one contact", "design": {"semiconductor": "Ga2AsSb", "face": "(001)", "contact": "Be"}, "name": "Be on Ga₂AsSb(001)", "semiconductor": "Ga2AsSb", "semiconductor_face": "(001)", "contact": "Be", "contact_structure": "hcp", "contact_space_group": "P6_3/mmc", "spin": "none, so any magnetic order is left out", "terminating_element": null, "segregated_element": null, "method": "Periodic cells of alternating semiconductor and contact, each with two interfaces and its own orientation of the contact, which takes the strain. The learned potential PET-MAD chose each cell's endings and arrangement. Our DFT code then relaxed all but the semiconductor's middle in r²SCAN (PAW, 480 eV). A barrier joins r²SCAN's Fermi level to the bulk's HSE06 band edges through the electrostatic potential in that middle, with spin–orbit coupling in the valence edge. It and the interface energy are means of the cell's two interfaces. The interface energy is against the bulk semiconductor and the strained contact, whose strain energy is the learned potential's, at the chemical potentials given, which are in the middle of any range that is left free, and against the pure element for any added atoms. That with no reservoir has each cell at the potentials that favour it least, of those that the two crystals allow with the difference between the two mixed elements held as given. A relaxation has settled once its forces are under 0.12 eV/Å and the next step promises under 0.03 eV, or once they are under 0.35 eV/Å and two steps have gained under 0.03 eV.", "check_against_measurements": {"summary": "The calculated electron barriers were compared with 84 published values, for cleanly laid metals and a few silicides on 16 semiconductors, and their difference between two semiconductors under one contact was 0.42 eV off (root mean square), or 0.38 eV without two partly finished cases. Diamond, SiC, GaN and ZnO were then set aside, as their barriers had been 0.6 to 1.2 eV off in separate checks of changing the contact, and on the other eleven it was 0.30 eV off, against 0.58 eV for predicting none, with barriers that were 0.16 eV too low on average, and nearly 0.4 eV on ZnS, ZnTe and CdTe. The difference between two contacts on one III–V crystal was worse than predicting none, and so was that between two nitrides or other such compounds on Si or Ge. On Ge, counting a later comparison, six of the seven contacts that were calculated under 0.35 eV measure 0.49 to 0.60. The ordered alloys, InAs, GaSb, AlSb, AlP, BP, BAs, BeTe, CdSe, the polar faces of CdS, compound contacts on any of these but Si and Ge, hole barriers, interface energies and the effect of changing the face are unchecked.", "properties": {"electron barrier": {"bar": "missed, with an error in a change of 0.42 eV, against a bar of 0.40 and 1.50 for predicting no change, once two partly finished cases are counted", "least_change_taken_as_resolved": "0.45 eV"}}, "failed": {"a barrier's change between two contacts on one III–V crystal": "an error in a change of 0.22 eV, against a bar of 0.40 and 0.17 for predicting no change", "a barrier's change between two nitrides or other such compounds on Si or Ge": "an error in a change of 0.36 eV, against a bar of 0.40 and 0.26 for predicting no change"}}, "notes": ["arsenic's chemical potential is against its layers as r²SCAN relaxed them, which lie much further apart than in grey arsenic", "every interface is clean and at 0 K; the search lets the outer 3 to 4 Å of each crystal mix, which for a reactive metal can take up most or all of the contact, as that may be only 11 Å thick", "the search is short and can miss the lowest arrangement, and the barriers have no image lowering or band bending", "the k-mesh is shifted to leave out the zone's centre, so states at a band's very edge aren't sampled; a negative barrier means that the Fermi level lies in the band, and its size is rough", "VASP supplied the band edges' small steps from the k-mesh to the true extrema, and the spin–orbit shift", "the two mixed elements' chemical potentials differ as the energies of formation of GaAs and GaSb do, or as nearly as the contact allows", "Ga₂AsSb is an ordered crystal, which stands for the alloy with equal parts", "a parent compound's calculated gap is 0.2 to 0.4 eV too narrow, so this crystal's is probably narrower than the real alloy's"], "caution": "Some of these results are doubtful; see the notes after them.", "electron_barrier_eV": 0.04, "hole_barrier_eV": 0.37, "hse06_band_gap_eV": 0.41, "interface_energy_J_per_m2": 1.43, "interface_energy_with_no_reservoir_J_per_m2": 1.5, "values_are": "means over the cells", "cells_without_a_result": 0, "barrier_standard_error_eV": 0.08, "barrier_standard_error_is": "from the 0.14 eV by which such a contact's cells usually scatter", "chemical_potentials_against_the_elements_eV": {"Ga": -0.2, "As": -0.63, "Sb": -0.2, "Be": 0.0}, "cells": [{"contact_face": "(0001)", "contact_strains_percent": [4.3, 0.4], "area_angstrom2": 69.7, "formula": "As12Be135Ga32Sb16", "electron_barrier_eV": 0.06, "hole_barrier_eV": 0.35, "interface_energy_J_per_m2": 1.47, "k_mesh": [4, 4, 1], "largest_force_eV_per_angstrom": 0.022, "relaxation_settled": true, "thickest_mixed_layer_angstrom": 0.0, "contact_atoms": 135, "contact_atoms_over_3.6_angstrom_from_the_semiconductors": 105, "structure_from_the_learned_potential": {"lattice_angstrom": [[8.351, 0.0, 0.0], [0.0, 8.351, 0.0], [1.344, 1.159, 39.321]], "species": ["Be", "Be", "Be", "Be", "Be", "Be", "Be", "Be", "Be", "Be", "Be", "Be", "Be", "Be", "Be", "Be", "Be", "Be", "Be", "Be", "Be", "Be", "Be", "Be", "Be", "Be", "Be", "Be", "Be", "Be", "Ga", "Ga", "Ga", "Ga", "Sb", "Sb", "Sb", "Sb", "Ga", "Ga", "Ga", "Ga", "As", "As", "As", "As", "Ga", "Ga", "Ga", "Ga", "Sb", "Sb", "Sb", "Sb", "Ga", "Ga", "Ga", "Ga", "As", "As", "As", "As", "Ga", "Ga", "Ga", "Ga", "Sb", "Sb", "Sb", "Sb", "Ga", "Ga", "Ga", "Ga", "As", "As", "As", "As", "Ga", "Ga", "Ga", "Ga", "Sb", "Sb", "Sb", "Sb", "Ga", "Ga", "Ga", "Ga", "Be", "Be", "Be", "Be", "Be", "Be", "Be", "Be", "Be", "Be", "Be", "Be", "Be", "Be", "Be", "Be", "Be", "Be", "Be", "Be", "Be", "Be", "Be", "Be", "Be", "Be", "Be", "Be", "Be", "Be", "Be", "Be", "Be", "Be", "Be", "Be", "Be", "Be", "Be", "Be", "Be", "Be", "Be", "Be", "Be", "Be", "Be", "Be", "Be", "Be", "Be", "Be", "Be", "Be", "Be", "Be", "Be", "Be", "Be", "Be", "Be", "Be", "Be", "Be", "Be", "Be", "Be", "Be", "Be", "Be", "Be", "Be", "Be", "Be", "Be", "Be", "Be", "Be", "Be", "Be", "Be", "Be", "Be", "Be", "Be", "Be", "Be", "Be", "Be", "Be", "Be", "Be", "Be", "Be", "Be", "Be", "Be", "Be", "Be", "Be", "Be", "Be", "Be", "Be", "Be"], "cartesian_positions_angstrom": [[1.696, 1.454, -15.701], [6.15, 2.572, -15.704], [2.802, 5.921, -15.702], [7.826, 0.895, -15.701], [0.573, 5.336, -15.7], [5.032, 6.466, -15.689], [1.134, 7.594, -15.685], [5.588, 0.339, -15.693], [7.256, 7.024, -15.689], [3.944, 2.008, -15.692], [4.47, 4.246, -15.686], [3.354, 8.15, -15.678], [0.031, 3.117, -15.676], [6.685, 4.796, -15.679], [2.238, 3.7, -15.676], [1.484, 6.283, -13.957], [2.679, 2.412, -13.955], [6.551, 1.262, -13.938], [7.636, 5.726, -13.923], [4.874, 2.963, -13.906], [3.738, 6.875, -13.9], [0.421, 1.821, -13.899], [5.97, 7.416, -13.888], [4.326, 0.731, -13.871], [8.193, 7.966, -13.875], [5.408, 5.185, -13.866], [3.18, 4.646, -13.856], [7.098, 3.51, -13.849], [0.977, 4.047, -13.827], [2.083, 0.158, -13.791], [6.025, 2.2, -11.891], [1.831, 2.007, -11.886], [2.363, 6.317, -11.889], [6.492, 6.206, -11.883], [3.97, 2.106, -10.28], [0.208, 6.263, -10.286], [8.14, 2.088, -10.263], [4.387, 6.276, -10.252], [8.343, 8.342, -8.67], [4.19, 0.028, -8.664], [0.013, 4.181, -8.672], [4.166, 4.183, -8.66], [6.267, 8.356, -7.285], [6.267, 4.18, -7.302], [2.089, 0.007, -7.301], [2.087, 4.182, -7.284], [6.259, 6.264, -5.908], [6.268, 2.098, -5.908], [2.085, 6.276, -5.908], [2.09, 2.09, -5.908], [8.351, 6.264, -4.326], [0.0, 2.088, -4.326], [4.176, 6.264, -4.326], [4.176, 2.088, -4.326], [0.0, 0.0, -2.748], [0.0, 4.176, -2.748], [4.176, 0.0, -2.748], [4.176, 4.176, -2.748], [6.264, 8.351, -1.374], [6.264, 4.176, -1.374], [2.088, 0.0, -1.374], [2.088, 4.176, -1.374], [6.264, 6.264, 0.0], [6.264, 2.088, 0.0], [2.088, 6.264, 0.0], [2.088, 2.088, 0.0], [8.351, 6.264, 1.579], [0.0, 2.088, 1.579], [4.176, 6.264, 1.579], [4.176, 2.088, 1.579], [0.0, 0.0, 3.158], [0.0, 4.176, 3.158], [4.176, 0.0, 3.158], [4.176, 4.176, 3.158], [6.264, 8.351, 4.531], [6.264, 4.176, 4.531], [2.088, 0.0, 4.531], [2.088, 4.176, 4.531], [6.281, 6.27, 5.905], [6.241, 2.083, 5.906], [2.088, 6.259, 5.907], [2.085, 2.094, 5.902], [-0.009, 1.867, 7.493], [4.182, 6.469, 7.5], [4.16, 2.29, 7.523], [0.007, 6.047, 7.523], [4.225, 4.436, 9.125], [4.103, 0.231, 9.123], [8.287, 3.897, 9.123], [0.087, 8.113, 9.12], [6.2, 4.125, 11.011], [2.876, 7.461, 11.074], [1.73, 3.023, 11.068], [2.339, 5.224, 11.074], [5.658, 1.881, 11.105], [6.778, 6.363, 11.109], [7.855, 2.465, 11.124], [1.2, 0.798, 11.102], [4.562, 5.779, 11.141], [0.653, 6.922, 11.147], [3.414, 1.331, 11.148], [7.306, 0.235, 11.141], [5.109, 8.009, 11.151], [3.965, 3.53, 11.181], [0.099, 4.726, 11.2], [0.8, 2.078, 12.908], [1.936, 6.516, 12.918], [5.84, 5.397, 12.913], [2.486, 0.377, 12.909], [5.278, 3.177, 12.917], [4.152, 7.073, 12.926], [1.39, 4.285, 12.916], [6.934, 1.511, 12.929], [3.021, 2.617, 12.932], [6.385, 7.631, 12.927], [8.05, 5.988, 12.933], [4.711, 0.951, 12.928], [7.49, 3.738, 12.931], [3.611, 4.843, 12.937], [0.259, 8.196, 12.942], [2.876, 7.463, 14.707], [0.648, 6.912, 14.718], [6.774, 6.349, 14.717], [4.55, 5.79, 14.715], [3.434, 1.335, 14.716], [1.207, 0.787, 14.709], [7.329, 0.226, 14.718], [5.101, 8.021, 14.718], [3.987, 3.563, 14.716], [1.755, 3.012, 14.712], [7.883, 2.454, 14.715], [5.656, 1.895, 14.715], [2.324, 5.234, 14.71], [0.095, 4.682, 14.717], [6.215, 4.123, 14.706], [4.153, 7.072, 16.494], [1.926, 6.516, 16.493], [8.052, 5.96, 16.498], [5.825, 5.402, 16.496], [4.71, 0.948, 16.499], [2.483, 0.391, 16.494], [0.255, 8.188, 16.498], [6.38, 7.631, 16.497], [5.266, 3.177, 16.494], [3.039, 2.618, 16.495], [0.811, 2.063, 16.493], [6.937, 1.506, 16.497], [3.598, 4.844, 16.499], [1.37, 4.29, 16.496], [7.494, 3.734, 16.496], [2.873, 7.462, 18.275], [0.646, 6.905, 18.278], [6.771, 6.348, 18.279], [4.543, 5.792, 18.279], [3.429, 1.337, 18.278], [1.203, 0.78, 18.277], [7.327, 0.224, 18.278], [5.099, 8.018, 18.278], [3.986, 3.564, 18.278], [1.759, 3.008, 18.276], [7.884, 2.451, 18.277], [5.656, 1.895, 18.278], [2.317, 5.234, 18.278], [0.089, 4.678, 18.28], [6.214, 4.121, 18.277], [4.149, 7.072, 20.057], [1.923, 6.514, 20.059], [8.047, 5.958, 20.062], [5.821, 5.401, 20.062], [4.707, 0.948, 20.061], [2.482, 0.389, 20.06], [0.253, 8.185, 20.057], [6.377, 7.628, 20.061], [5.265, 3.175, 20.059], [3.039, 2.617, 20.058], [0.81, 2.061, 20.057], [6.936, 1.503, 20.059], [3.594, 4.845, 20.061], [1.368, 4.286, 20.062], [7.492, 3.73, 20.057], [2.869, 7.46, 21.838], [0.639, 6.905, 21.839], [6.767, 6.347, 21.846], [4.538, 5.796, 21.844], [3.428, 1.337, 21.848], [1.2, 0.776, 21.838], [7.326, 0.221, 21.84], [5.096, 8.021, 21.841], [3.988, 3.568, 21.839], [1.761, 3.004, 21.838], [7.883, 2.449, 21.836], [5.655, 1.893, 21.84], [2.316, 5.229, 21.844], [0.091, 4.678, 21.848], [6.217, 4.119, 21.838]]}, "structure_relaxed_in_r2scan": {"lattice_angstrom": [[8.351, 0.0, 0.0], [0.0, 8.351, 0.0], [1.348, 1.168, 39.315]], "species": ["Be", "Be", "Be", "Be", "Be", "Be", "Be", "Be", "Be", "Be", "Be", "Be", "Be", "Be", "Be", "Be", "Be", "Be", "Be", "Be", "Be", "Be", "Be", "Be", "Be", "Be", "Be", "Be", "Be", "Be", "Ga", "Ga", "Ga", "Ga", "Sb", "Sb", "Sb", "Sb", "Ga", "Ga", "Ga", "Ga", "As", "As", "As", "As", "Ga", "Ga", "Ga", "Ga", "Sb", "Sb", "Sb", "Sb", "Ga", "Ga", "Ga", "Ga", "As", "As", "As", "As", "Ga", "Ga", "Ga", "Ga", "Sb", "Sb", "Sb", "Sb", "Ga", "Ga", "Ga", "Ga", "As", "As", "As", "As", "Ga", "Ga", "Ga", "Ga", "Sb", "Sb", "Sb", "Sb", "Ga", "Ga", "Ga", "Ga", "Be", "Be", "Be", "Be", "Be", "Be", "Be", "Be", "Be", "Be", "Be", "Be", "Be", "Be", "Be", "Be", "Be", "Be", "Be", "Be", "Be", "Be", "Be", "Be", "Be", "Be", "Be", "Be", "Be", "Be", "Be", "Be", "Be", "Be", "Be", "Be", "Be", "Be", "Be", "Be", "Be", "Be", "Be", "Be", "Be", "Be", "Be", "Be", "Be", "Be", "Be", "Be", "Be", "Be", "Be", "Be", "Be", "Be", "Be", "Be", "Be", "Be", "Be", "Be", "Be", "Be", "Be", "Be", "Be", "Be", "Be", "Be", "Be", "Be", "Be", "Be", "Be", "Be", "Be", "Be", "Be", "Be", "Be", "Be", "Be", "Be", "Be", "Be", "Be", "Be", "Be", "Be", "Be", "Be", "Be", "Be", "Be", "Be", "Be", "Be", "Be", "Be", "Be", "Be", "Be"], "cartesian_positions_angstrom": [[1.696, 1.453, -15.709], [6.148, 2.578, -15.71], [2.81, 5.915, -15.714], [7.83, 0.888, -15.713], [0.574, 5.329, -15.714], [5.038, 6.464, -15.706], [1.134, 7.592, -15.7], [5.58, 0.339, -15.708], [7.257, 7.019, -15.707], [3.948, 1.996, -15.716], [4.468, 4.237, -15.7], [3.353, 8.142, -15.687], [0.029, 3.11, -15.696], [6.686, 4.794, -15.694], [2.232, 3.697, -15.692], [1.497, 6.282, -13.99], [2.685, 2.409, -13.979], [6.558, 1.265, -13.956], [7.643, 5.731, -13.934], [4.868, 2.954, -13.921], [3.749, 6.861, -13.923], [0.42, 1.822, -13.92], [5.975, 7.415, -13.905], [4.325, 0.727, -13.888], [8.196, 7.956, -13.901], [5.415, 5.178, -13.885], [3.181, 4.632, -13.858], [7.101, 3.511, -13.864], [0.977, 4.041, -13.84], [2.087, 0.15, -13.79], [6.05, 2.175, -11.905], [1.858, 2.058, -11.901], [2.322, 6.353, -11.905], [6.462, 6.22, -11.898], [3.995, 2.108, -10.276], [0.179, 6.262, -10.282], [8.166, 2.088, -10.263], [4.354, 6.275, -10.256], [8.341, 8.344, -8.667], [4.188, 0.021, -8.662], [0.01, 4.182, -8.665], [4.164, 4.181, -8.655], [6.265, 8.356, -7.273], [6.265, 4.181, -7.288], [2.087, 0.006, -7.292], [2.085, 4.181, -7.271], [6.259, 6.264, -5.906], [6.268, 2.096, -5.906], [2.084, 6.274, -5.907], [2.09, 2.087, -5.906], [8.351, 6.264, -4.326], [0.0, 2.088, -4.326], [4.176, 6.264, -4.326], [4.176, 2.088, -4.326], [0.0, 0.0, -2.748], [0.0, 4.176, -2.748], [4.176, 0.0, -2.748], [4.176, 4.176, -2.748], [6.264, 8.351, -1.374], [6.264, 4.176, -1.374], [2.088, 0.0, -1.374], [2.088, 4.176, -1.374], [6.264, 6.264, 0.0], [6.264, 2.088, 0.0], [2.088, 6.264, 0.0], [2.088, 2.088, 0.0], [8.351, 6.264, 1.579], [0.0, 2.088, 1.579], [4.176, 6.264, 1.579], [4.176, 2.088, 1.579], [0.0, 0.0, 3.158], [0.0, 4.176, 3.158], [4.176, 0.0, 3.158], [4.176, 4.176, 3.158], [6.264, 8.351, 4.531], [6.264, 4.176, 4.531], [2.088, 0.0, 4.531], [2.088, 4.176, 4.531], [6.278, 6.268, 5.91], [6.249, 2.082, 5.912], [2.087, 6.258, 5.91], [2.088, 2.093, 5.908], [-0.007, 1.896, 7.503], [4.185, 6.435, 7.504], [4.163, 2.258, 7.526], [0.009, 6.072, 7.524], [4.236, 4.394, 9.146], [4.097, 0.192, 9.144], [8.286, 3.93, 9.149], [0.043, 8.133, 9.141], [6.207, 4.13, 11.025], [2.873, 7.464, 11.101], [1.737, 3.02, 11.089], [2.33, 5.225, 11.089], [5.653, 1.882, 11.132], [6.779, 6.366, 11.137], [7.861, 2.461, 11.157], [1.206, 0.798, 11.125], [4.548, 5.789, 11.166], [0.642, 6.915, 11.167], [3.421, 1.338, 11.168], [7.309, 0.244, 11.165], [5.111, 8.011, 11.179], [3.969, 3.541, 11.22], [0.097, 4.729, 11.234], [0.798, 2.078, 12.932], [1.935, 6.515, 12.936], [5.837, 5.396, 12.926], [2.49, 0.375, 12.929], [5.284, 3.18, 12.937], [4.149, 7.078, 12.948], [1.393, 4.278, 12.937], [6.936, 1.516, 12.95], [3.023, 2.615, 12.957], [6.39, 7.623, 12.949], [8.041, 5.99, 12.964], [4.71, 0.951, 12.95], [7.495, 3.735, 12.946], [3.608, 4.849, 12.952], [0.265, 8.195, 12.953], [2.873, 7.465, 14.719], [0.647, 6.908, 14.724], [6.77, 6.35, 14.729], [4.547, 5.793, 14.723], [3.429, 1.337, 14.726], [1.203, 0.788, 14.718], [7.325, 0.231, 14.725], [5.098, 8.02, 14.727], [3.985, 3.565, 14.725], [1.755, 3.01, 14.724], [7.88, 2.454, 14.725], [5.656, 1.897, 14.721], [2.321, 5.237, 14.719], [0.088, 4.684, 14.727], [6.212, 4.124, 14.715], [4.156, 7.074, 16.498], [1.929, 6.52, 16.499], [8.054, 5.96, 16.501], [5.827, 5.405, 16.497], [4.711, 0.948, 16.502], [2.485, 0.394, 16.496], [0.257, 8.188, 16.504], [6.381, 7.633, 16.499], [5.269, 3.178, 16.501], [3.041, 2.62, 16.498], [0.814, 2.063, 16.496], [6.939, 1.509, 16.502], [3.599, 4.846, 16.504], [1.37, 4.29, 16.5], [7.495, 3.736, 16.498], [2.874, 7.466, 18.273], [0.647, 6.905, 18.278], [6.771, 6.352, 18.28], [4.543, 5.793, 18.276], [3.429, 1.339, 18.28], [1.203, 0.781, 18.275], [7.327, 0.228, 18.28], [5.101, 8.02, 18.28], [3.988, 3.567, 18.278], [1.762, 3.01, 18.279], [7.884, 2.455, 18.273], [5.656, 1.896, 18.279], [2.317, 5.237, 18.278], [0.088, 4.679, 18.282], [6.216, 4.123, 18.275], [4.154, 7.075, 20.052], [1.927, 6.518, 20.058], [8.052, 5.96, 20.056], [5.822, 5.404, 20.056], [4.71, 0.951, 20.057], [2.484, 0.392, 20.054], [0.255, 8.187, 20.056], [6.382, 7.632, 20.054], [5.27, 3.177, 20.057], [3.042, 2.621, 20.053], [0.814, 2.062, 20.053], [6.937, 1.506, 20.058], [3.596, 4.847, 20.06], [1.369, 4.29, 20.055], [7.494, 3.735, 20.053], [2.87, 7.463, 21.827], [0.641, 6.907, 21.831], [6.768, 6.349, 21.837], [4.541, 5.794, 21.835], [3.431, 1.333, 21.84], [1.203, 0.777, 21.828], [7.328, 0.222, 21.831], [5.1, 8.026, 21.832], [3.991, 3.569, 21.83], [1.759, 3.009, 21.831], [7.885, 2.452, 21.827], [5.653, 1.893, 21.832], [2.316, 5.226, 21.833], [0.094, 4.678, 21.838], [6.214, 4.122, 21.829]]}}, {"contact_face": "(10-11)", "contact_strains_percent": [5.4, 2.7], "area_angstrom2": 69.7, "formula": "As16Be112Ga37Sb20", "electron_barrier_eV": 0.03, "hole_barrier_eV": 0.39, "interface_energy_J_per_m2": 1.55, "rough_electron_barriers_at_the_semiconductors_upper_and_lower_faces_from_the_field_in_its_middle_eV": [-0.13, 0.18], "k_mesh": [4, 4, 1], "largest_force_eV_per_angstrom": 0.052, "relaxation_settled": true, "thickest_mixed_layer_angstrom": 0.0, "contact_atoms": 112, "contact_atoms_over_3.6_angstrom_from_the_semiconductors": 78, "structure_from_the_learned_potential": {"lattice_angstrom": [[-8.351, 0.0, 0.0], [-4.176, -8.351, 0.0], [0.832, -2.258, 41.376]], "species": ["Be", "Be", "Be", "Be", "Be", "Be", "Be", "Be", "Be", "Be", "Be", "Be", "Be", "Be", "Be", "Be", "Be", "Be", "Be", "Be", "Be", "Be", "Be", "Be", "Be", "Be", "Be", "Be", "Ga", "Ga", "Ga", "Ga", "Ga", "Sb", "Sb", "Sb", "Sb", "Ga", "Ga", "Ga", "Ga", "As", "As", "As", "As", "Ga", "Ga", "Ga", "Ga", "Sb", "Sb", "Sb", "Sb", "Ga", "Ga", "Ga", "Ga", "As", "As", "As", "As", "Ga", "Ga", "Ga", "Ga", "Sb", "Sb", "Sb", "Sb", "Ga", "Ga", "Ga", "Ga", "As", "As", "As", "As", "Ga", "Ga", "Ga", "Ga", "Sb", "Sb", "Sb", "Sb", "Ga", "Ga", "Ga", "Ga", "As", "As", "As", "As", "Ga", "Ga", "Ga", "Ga", "Sb", "Sb", "Sb", "Sb", "Be", "Be", "Be", "Be", "Be", "Be", "Be", "Be", "Be", "Be", "Be", "Be", "Be", "Be", "Be", "Be", "Be", "Be", "Be", "Be", "Be", "Be", "Be", "Be", "Be", "Be", "Be", "Be", "Be", "Be", "Be", "Be", "Be", "Be", "Be", "Be", "Be", "Be", "Be", "Be", "Be", "Be", "Be", "Be", "Be", "Be", "Be", "Be", "Be", "Be", "Be", "Be", "Be", "Be", "Be", "Be", "Be", "Be", "Be", "Be", "Be", "Be", "Be", "Be", "Be", "Be", "Be", "Be", "Be", "Be", "Be", "Be", "Be", "Be", "Be", "Be", "Be", "Be", "Be", "Be", "Be", "Be", "Be", "Be"], "cartesian_positions_angstrom": [[-8.643, -4.921, -15.828], [-8.634, -7.295, -15.797], [-8.624, -2.508, -15.776], [-4.444, -1.354, -15.773], [-0.26, -0.148, -15.75], [-4.429, -3.713, -15.752], [-4.427, -6.102, -15.733], [-6.352, -2.518, -15.458], [-10.52, -6.11, -15.449], [-2.185, -1.331, -15.45], [-6.356, -0.143, -15.434], [-6.352, -7.314, -15.434], [-6.347, -4.91, -15.428], [-2.166, -3.714, -15.408], [-7.694, -6.139, -14.142], [-7.731, -3.7, -14.141], [-3.529, -0.152, -14.067], [-7.627, -1.328, -14.007], [-3.448, -2.507, -14.009], [-11.818, -7.302, -14.004], [-3.454, -4.906, -13.981], [-9.561, -2.509, -13.793], [-9.566, -7.339, -13.793], [-5.383, -1.321, -13.774], [-5.404, -6.108, -13.744], [-9.519, -4.923, -13.736], [-5.382, -3.685, -13.738], [-1.224, -0.149, -13.728], [-6.924, -4.872, -12.267], [-10.611, -6.205, -12.004], [-6.425, -2.293, -11.921], [-2.206, -1.61, -11.897], [-6.147, -7.29, -11.765], [-8.43, -6.257, -10.372], [-4.282, -2.038, -10.303], [-8.462, -2.068, -10.25], [-4.181, -6.315, -10.217], [-4.187, -4.14, -8.71], [-8.381, -4.187, -8.685], [-4.164, 0.003, -8.658], [-8.262, -0.022, -8.625], [-10.459, -4.18, -7.303], [-6.277, -4.172, -7.316], [-10.396, -8.342, -7.244], [-2.058, 0.01, -7.305], [-10.442, -6.245, -5.898], [-6.264, -6.256, -5.92], [-6.26, -2.101, -5.906], [-2.09, -2.081, -5.92], [-8.351, -6.264, -4.326], [-4.176, -6.264, -4.326], [-4.176, -2.088, -4.326], [-8.351, -2.088, -4.326], [-8.351, -4.176, -2.748], [-4.176, -4.176, -2.748], [-4.176, 0.0, -2.748], [0.0, 0.0, -2.748], [-10.439, -4.176, -1.374], [-6.264, -4.176, -1.374], [-10.439, -8.351, -1.374], [-2.088, 0.0, -1.374], [-10.439, -6.264, 0.0], [-6.264, -6.264, 0.0], [-6.264, -2.088, 0.0], [-2.088, -2.088, 0.0], [-8.351, -6.264, 1.579], [-4.176, -6.264, 1.579], [-4.176, -2.088, 1.579], [-8.351, -2.088, 1.579], [-8.351, -4.176, 3.158], [-4.176, -4.176, 3.158], [-4.176, 0.0, 3.158], [0.0, 0.0, 3.158], [-10.439, -4.176, 4.531], [-6.264, -4.176, 4.531], [-10.439, -8.351, 4.531], [-2.088, 0.0, 4.531], [-10.432, -6.259, 5.904], [-6.273, -6.259, 5.904], [-6.256, -2.09, 5.904], [-2.097, -2.09, 5.905], [-4.176, -6.245, 7.474], [-8.351, -2.114, 7.474], [-4.178, -2.09, 7.515], [-8.353, -6.268, 7.515], [-4.183, -8.355, 8.991], [-8.366, -8.355, 9.101], [-4.176, -4.184, 9.091], [-8.352, -4.175, 9.092], [-10.516, -8.359, 10.43], [-6.208, -8.358, 10.428], [-6.261, -4.189, 10.497], [-10.438, -4.174, 10.498], [-6.256, -2.074, 11.831], [-10.434, -6.291, 11.829], [-6.138, -6.304, 11.844], [-1.961, -2.061, 11.845], [-4.136, -1.547, 13.393], [-8.317, -6.818, 13.394], [-8.285, -2.315, 13.565], [-4.11, -6.052, 13.565], [-5.184, -4.727, 15.389], [-9.36, -3.63, 15.392], [-9.371, -8.354, 15.435], [-5.197, -2.39, 15.444], [-9.373, -5.963, 15.444], [-1.008, -1.154, 15.447], [-5.185, -7.2, 15.452], [-2.9, -4.773, 15.642], [-7.074, -3.586, 15.645], [-7.108, -1.181, 15.667], [-11.284, -7.175, 15.671], [-2.913, -2.368, 15.688], [-7.087, -5.987, 15.691], [-7.019, -8.354, 15.788], [-4.206, -3.574, 17.048], [-8.382, -4.784, 17.049], [-4.212, -8.356, 17.08], [-4.214, -1.193, 17.093], [-8.39, -7.165, 17.094], [-4.217, -5.953, 17.098], [-8.393, -2.404, 17.098], [-6.148, -2.374, 17.408], [-10.323, -5.984, 17.408], [-6.118, -4.776, 17.423], [-1.943, -3.584, 17.423], [-1.946, -1.228, 17.446], [-6.122, -7.132, 17.448], [-10.31, -8.356, 17.451], [-7.447, -8.357, 18.793], [-11.625, -7.158, 18.8], [-7.442, -5.958, 18.795], [-3.266, -2.402, 18.795], [-7.45, -1.204, 18.8], [-3.272, -4.78, 18.79], [-7.447, -3.581, 18.79], [-5.163, -8.357, 19.135], [-9.345, -7.158, 19.126], [-5.172, -5.966, 19.128], [-9.348, -2.396, 19.128], [-5.169, -1.203, 19.125], [-9.346, -4.784, 19.111], [-5.17, -3.577, 19.111], [-2.31, -1.201, 20.493], [-10.658, -8.357, 20.49], [-6.485, -7.162, 20.493], [-2.308, -3.593, 20.491], [-6.484, -2.393, 20.499], [-10.659, -5.971, 20.501], [-6.483, -4.77, 20.49], [-8.389, -1.201, 20.824], [-8.386, -8.358, 20.826], [-4.212, -7.164, 20.826], [-8.389, -3.587, 20.821], [-4.214, -2.397, 20.818], [-8.39, -5.968, 20.818], [-4.214, -4.779, 20.82], [-1.349, -2.395, 22.198], [-5.526, -1.201, 22.193], [-5.524, -8.36, 22.198], [-9.7, -4.783, 22.197], [-5.525, -3.587, 22.194], [-9.701, -7.165, 22.195], [-5.524, -5.972, 22.198], [-7.433, -2.389, 22.528], [-3.254, -1.207, 22.524], [-11.607, -8.361, 22.525], [-7.431, -4.778, 22.518], [-3.256, -3.593, 22.522], [-7.427, -7.162, 22.529], [-3.256, -5.98, 22.53], [-8.743, -3.583, 23.897], [-4.574, -2.401, 23.89], [-8.742, -1.203, 23.909], [-8.747, -5.969, 23.895], [-4.564, -4.786, 23.898], [-8.747, -8.365, 23.882], [-4.563, -7.172, 23.913], [-6.47, -3.584, 24.222], [-2.295, -2.403, 24.228], [-6.471, -1.202, 24.228], [-6.467, -5.966, 24.224], [-10.646, -4.79, 24.222], [-6.467, -8.368, 24.221], [-10.638, -7.172, 24.239]]}, "structure_relaxed_in_r2scan": {"lattice_angstrom": [[-8.351, 0.0, 0.0], [-4.176, -8.351, 0.0], [0.821, -2.268, 41.336]], "species": ["Be", "Be", "Be", "Be", "Be", "Be", "Be", "Be", "Be", "Be", "Be", "Be", "Be", "Be", "Be", "Be", "Be", "Be", "Be", "Be", "Be", "Be", "Be", "Be", "Be", "Be", "Be", "Be", "Ga", "Ga", "Ga", "Ga", "Ga", "Sb", "Sb", "Sb", "Sb", "Ga", "Ga", "Ga", "Ga", "As", "As", "As", "As", "Ga", "Ga", "Ga", "Ga", "Sb", "Sb", "Sb", "Sb", "Ga", "Ga", "Ga", "Ga", "As", "As", "As", "As", "Ga", "Ga", "Ga", "Ga", "Sb", "Sb", "Sb", "Sb", "Ga", "Ga", "Ga", "Ga", "As", "As", "As", "As", "Ga", "Ga", "Ga", "Ga", "Sb", "Sb", "Sb", "Sb", "Ga", "Ga", "Ga", "Ga", "As", "As", "As", "As", "Ga", "Ga", "Ga", "Ga", "Sb", "Sb", "Sb", "Sb", "Be", "Be", "Be", "Be", "Be", "Be", "Be", "Be", "Be", "Be", "Be", "Be", "Be", "Be", "Be", "Be", "Be", "Be", "Be", "Be", "Be", "Be", "Be", "Be", "Be", "Be", "Be", "Be", "Be", "Be", "Be", "Be", "Be", "Be", "Be", "Be", "Be", "Be", "Be", "Be", "Be", "Be", "Be", "Be", "Be", "Be", "Be", "Be", "Be", "Be", "Be", "Be", "Be", "Be", "Be", "Be", "Be", "Be", "Be", "Be", "Be", "Be", "Be", "Be", "Be", "Be", "Be", "Be", "Be", "Be", "Be", "Be", "Be", "Be", "Be", "Be", "Be", "Be", "Be", "Be", "Be", "Be", "Be", "Be"], "cartesian_positions_angstrom": [[-8.636, -4.927, -15.818], [-8.634, -7.291, -15.798], [-8.624, -2.516, -15.788], [-4.447, -1.337, -15.779], [-0.26, -0.159, -15.755], [-4.43, -3.7, -15.742], [-4.422, -6.109, -15.719], [-6.351, -2.525, -15.451], [-10.512, -6.114, -15.425], [-2.184, -1.335, -15.449], [-6.357, -0.141, -15.412], [-6.344, -7.309, -15.42], [-6.344, -4.909, -15.408], [-2.157, -3.724, -15.383], [-7.683, -6.14, -14.125], [-7.732, -3.702, -14.156], [-3.531, -0.148, -14.088], [-7.648, -1.337, -14.034], [-3.462, -2.487, -14.033], [-11.817, -7.335, -14.006], [-3.456, -4.885, -13.972], [-9.564, -2.52, -13.794], [-9.562, -7.346, -13.793], [-5.386, -1.303, -13.778], [-5.38, -6.106, -13.748], [-9.506, -4.92, -13.741], [-5.377, -3.681, -13.749], [-1.214, -0.159, -13.746], [-6.884, -4.84, -12.233], [-10.613, -6.195, -12.032], [-6.381, -2.322, -11.906], [-2.191, -1.585, -11.888], [-6.215, -7.311, -11.804], [-8.459, -6.276, -10.349], [-4.255, -2.052, -10.295], [-8.442, -2.065, -10.272], [-4.216, -6.294, -10.257], [-4.182, -4.151, -8.697], [-8.386, -4.18, -8.691], [-4.184, -0.006, -8.65], [-8.267, -0.006, -8.636], [-10.459, -4.185, -7.29], [-6.278, -4.172, -7.316], [-10.408, -8.345, -7.232], [-2.063, 0.006, -7.309], [-10.442, -6.25, -5.896], [-6.263, -6.262, -5.924], [-6.262, -2.106, -5.907], [-2.091, -2.08, -5.923], [-8.351, -6.264, -4.326], [-4.176, -6.264, -4.326], [-4.176, -2.088, -4.326], [-8.351, -2.088, -4.326], [-8.351, -4.176, -2.748], [-4.176, -4.176, -2.748], [-4.176, 0.0, -2.748], [0.0, 0.0, -2.748], [-10.439, -4.176, -1.374], [-6.264, -4.176, -1.374], [-10.439, -8.351, -1.374], [-2.088, 0.0, -1.374], [-10.439, -6.264, 0.0], [-6.264, -6.264, 0.0], [-6.264, -2.088, 0.0], [-2.088, -2.088, 0.0], [-8.351, -6.264, 1.579], [-4.176, -6.264, 1.579], [-4.176, -2.088, 1.579], [-8.351, -2.088, 1.579], [-8.351, -4.176, 3.158], [-4.176, -4.176, 3.158], [-4.176, 0.0, 3.158], [0.0, 0.0, 3.158], [-10.439, -4.176, 4.531], [-6.264, -4.176, 4.531], [-10.439, -8.351, 4.531], [-2.088, 0.0, 4.531], [-10.429, -6.259, 5.909], [-6.27, -6.26, 5.91], [-6.253, -2.092, 5.909], [-2.094, -2.092, 5.911], [-4.172, -6.239, 7.475], [-8.347, -2.116, 7.478], [-4.174, -2.092, 7.517], [-8.35, -6.263, 7.516], [-4.173, -8.352, 8.992], [-8.36, -8.352, 9.099], [-4.172, -4.184, 9.105], [-8.347, -4.173, 9.106], [-10.501, -8.351, 10.429], [-6.204, -8.353, 10.413], [-6.258, -4.187, 10.509], [-10.434, -4.166, 10.501], [-6.253, -2.063, 11.851], [-10.424, -6.284, 11.853], [-6.118, -6.317, 11.864], [-1.944, -2.04, 11.864], [-4.127, -1.548, 13.439], [-8.3, -6.811, 13.441], [-8.269, -2.305, 13.608], [-4.095, -6.044, 13.609], [-5.184, -4.7, 15.407], [-9.363, -3.637, 15.409], [-9.377, -8.346, 15.449], [-5.213, -2.369, 15.471], [-9.386, -5.963, 15.471], [-1.013, -1.136, 15.47], [-5.194, -7.207, 15.474], [-2.893, -4.766, 15.678], [-7.069, -3.578, 15.671], [-7.102, -1.176, 15.721], [-11.286, -7.177, 15.718], [-2.895, -2.37, 15.728], [-7.068, -5.986, 15.728], [-7.007, -8.346, 15.816], [-4.21, -3.566, 17.041], [-8.385, -4.779, 17.042], [-4.223, -8.351, 17.076], [-4.219, -1.179, 17.092], [-8.393, -7.158, 17.096], [-4.225, -5.939, 17.087], [-8.398, -2.404, 17.089], [-6.146, -2.372, 17.431], [-10.322, -5.982, 17.43], [-6.114, -4.771, 17.423], [-1.94, -3.58, 17.429], [-1.94, -1.23, 17.458], [-6.116, -7.123, 17.462], [-10.307, -8.354, 17.453], [-7.451, -8.353, 18.765], [-11.632, -7.148, 18.778], [-7.449, -5.952, 18.778], [-3.272, -2.394, 18.78], [-7.456, -1.206, 18.78], [-3.274, -4.772, 18.77], [-7.449, -3.578, 18.771], [-5.159, -8.355, 19.127], [-9.345, -7.157, 19.116], [-5.166, -5.955, 19.118], [-9.343, -2.4, 19.118], [-5.17, -1.197, 19.116], [-9.344, -4.778, 19.1], [-5.168, -3.574, 19.103], [-2.313, -1.202, 20.478], [-10.666, -8.356, 20.469], [-6.489, -7.152, 20.475], [-2.316, -3.59, 20.473], [-6.487, -2.39, 20.486], [-10.663, -5.973, 20.487], [-6.489, -4.769, 20.472], [-8.394, -1.206, 20.814], [-8.392, -8.363, 20.807], [-4.215, -7.171, 20.815], [-8.392, -3.593, 20.813], [-4.217, -2.4, 20.812], [-8.393, -5.97, 20.809], [-4.218, -4.78, 20.808], [-1.35, -2.395, 22.188], [-5.529, -1.199, 22.178], [-5.526, -8.36, 22.176], [-9.705, -4.79, 22.175], [-5.53, -3.584, 22.176], [-9.704, -7.165, 22.177], [-5.524, -5.98, 22.183], [-7.431, -2.4, 22.527], [-3.258, -1.206, 22.509], [-11.611, -8.37, 22.512], [-7.438, -4.785, 22.505], [-3.257, -3.604, 22.511], [-7.428, -7.174, 22.515], [-3.258, -5.987, 22.523], [-8.759, -3.596, 23.877], [-4.584, -2.409, 23.87], [-8.748, -1.212, 23.901], [-8.757, -5.982, 23.879], [-4.572, -4.792, 23.875], [-8.753, -8.369, 23.87], [-4.565, -7.174, 23.904], [-6.472, -3.602, 24.213], [-2.3, -2.406, 24.221], [-6.472, -1.2, 24.223], [-6.475, -5.981, 24.218], [-10.651, -4.797, 24.212], [-6.472, -8.379, 24.209], [-10.636, -7.189, 24.237]]}}, {"contact_face": "(0001)", "contact_strains_percent": [-1.4, -5.1], "area_angstrom2": 87.2, "formula": "As20Be168Ga45Sb20", "electron_barrier_eV": 0.03, "hole_barrier_eV": 0.38, "interface_energy_J_per_m2": 1.27, "k_mesh": [6, 2, 1], "largest_force_eV_per_angstrom": 0.026, "relaxation_settled": true, "thickest_mixed_layer_angstrom": 0.0, "contact_atoms": 168, "contact_atoms_over_3.6_angstrom_from_the_semiconductors": 126, "structure_from_the_learned_potential": {"lattice_angstrom": [[4.176, 4.176, 0.0], [-12.527, 8.351, 0.0], [2.704, -4.993, 40.353]], "species": ["Be", "Be", "Be", "Be", "Be", "Be", "Be", "Be", "Be", "Be", "Be", "Be", "Be", "Be", "Be", "Be", "Be", "Be", "Be", "Be", "Be", "Be", "Be", "Be", "Be", "Be", "Be", "Be", "Be", "Be", "Be", "Be", "Be", "Be", "Be", "Be", "Be", "Be", "Be", "Be", "Be", "Be", "Ga", "Ga", "Ga", "Ga", "Ga", "Sb", "Sb", "Sb", "Sb", "Sb", "Ga", "Ga", "Ga", "Ga", "Ga", "As", "As", "As", "As", "As", "Ga", "Ga", "Ga", "Ga", "Ga", "Sb", "Sb", "Sb", "Sb", "Sb", "Ga", "Ga", "Ga", "Ga", "Ga", "As", "As", "As", "As", "As", "Ga", "Ga", "Ga", "Ga", "Ga", "Sb", "Sb", "Sb", "Sb", "Sb", "Ga", "Ga", "Ga", "Ga", "Ga", "As", "As", "As", "As", "As", "Ga", "Ga", "Ga", "Ga", "Ga", "Sb", "Sb", "Sb", "Sb", "Sb", "Ga", "Ga", "Ga", "Ga", "Ga", "As", "As", "As", "As", "As", "Ga", "Ga", "Ga", "Ga", "Ga", "Be", "Be", "Be", "Be", "Be", "Be", "Be", "Be", "Be", "Be", "Be", "Be", "Be", "Be", "Be", "Be", "Be", "Be", "Be", "Be", "Be", "Be", "Be", "Be", "Be", "Be", "Be", "Be", "Be", "Be", "Be", "Be", "Be", "Be", "Be", "Be", "Be", "Be", "Be", "Be", "Be", "Be", "Be", "Be", "Be", "Be", "Be", "Be", "Be", "Be", "Be", "Be", "Be", "Be", "Be", "Be", "Be", "Be", "Be", "Be", "Be", "Be", "Be", "Be", "Be", "Be", "Be", "Be", "Be", "Be", "Be", "Be", "Be", "Be", "Be", "Be", "Be", "Be", "Be", "Be", "Be", "Be", "Be", "Be", "Be", "Be", "Be", "Be", "Be", "Be", "Be", "Be", "Be", "Be", "Be", "Be", "Be", "Be", "Be", "Be", "Be", "Be", "Be", "Be", "Be", "Be", "Be", "Be", "Be", "Be", "Be", "Be", "Be", "Be", "Be", "Be", "Be", "Be", "Be", "Be", "Be", "Be", "Be", "Be", "Be", "Be"], "cartesian_positions_angstrom": [[-4.024, 7.22, -15.72], [-8.394, 6.82, -15.715], [-3.82, 3.445, -15.711], [-6.405, 10.794, -15.699], [1.749, 2.045, -15.698], [-8.59, 10.601, -15.704], [-6.207, 7.017, -15.691], [1.55, 5.824, -15.692], [-2.828, 5.422, -15.686], [-1.827, 7.42, -15.682], [0.559, 3.838, -15.687], [-7.204, 5.02, -15.678], [-0.437, 1.856, -15.682], [2.748, 4.03, -15.679], [-9.585, 8.597, -15.679], [-1.622, 3.644, -15.676], [-5.017, 5.227, -15.675], [-5.215, 8.998, -15.675], [-11.771, 8.405, -15.676], [-7.401, 8.799, -15.675], [-0.639, 5.632, -15.676], [-2.89, 6.698, -13.947], [-7.26, 6.292, -13.931], [-9.605, 9.871, -13.934], [-2.676, 2.929, -13.922], [-5.235, 10.28, -13.93], [-7.448, 10.073, -13.914], [-5.045, 6.506, -13.912], [-1.463, 1.118, -13.897], [-0.672, 6.907, -13.883], [0.711, 1.318, -13.874], [1.709, 3.317, -13.852], [-4.064, 8.473, -13.852], [-8.433, 8.076, -13.85], [-3.863, 4.7, -13.844], [0.515, 5.099, -13.839], [-1.672, 4.912, -13.824], [-8.633, 11.858, -13.836], [-0.483, 3.12, -13.832], [-10.618, 7.891, -13.779], [-6.053, 4.514, -13.749], [-6.248, 8.292, -13.735], [-2.019, 6.451, -11.879], [-6.293, 10.315, -11.875], [-6.234, 6.373, -11.873], [-2.083, 2.087, -11.868], [-10.5, 10.282, -11.874], [-8.352, 6.264, -10.29], [-8.387, 10.406, -10.28], [-4.137, 6.306, -10.284], [-0.018, 2.065, -10.245], [0.024, 6.296, -10.248], [-4.166, 8.372, -8.664], [-4.16, 4.219, -8.663], [0.002, 4.182, -8.662], [-8.359, 8.337, -8.664], [-8.36, 12.494, -8.659], [-10.444, 8.34, -7.291], [-2.078, 8.37, -7.294], [-6.262, 8.354, -7.299], [2.085, 4.171, -7.287], [-2.081, 4.19, -7.286], [-6.265, 10.435, -5.906], [-2.085, 6.281, -5.906], [-6.262, 6.275, -5.906], [-10.442, 10.433, -5.906], [-2.088, 2.093, -5.907], [-8.351, 6.264, -4.326], [0.0, 6.264, -4.326], [-4.176, 6.264, -4.326], [-8.351, 10.439, -4.326], [0.0, 2.088, -4.326], [-8.351, 8.351, -2.748], [-4.176, 4.176, -2.748], [-4.176, 8.351, -2.748], [0.0, 0.0, -2.748], [0.0, 4.176, -2.748], [-10.439, 8.351, -1.374], [-2.088, 8.351, -1.374], [-6.264, 8.351, -1.374], [2.088, 4.176, -1.374], [-2.088, 4.176, -1.374], [-6.264, 10.439, 0.0], [-2.088, 6.264, 0.0], [-6.264, 6.264, 0.0], [-10.439, 10.439, 0.0], [-2.088, 2.088, 0.0], [-8.351, 6.264, 1.579], [0.0, 6.264, 1.579], [-4.176, 6.264, 1.579], [-8.351, 10.439, 1.579], [0.0, 2.088, 1.579], [-8.351, 8.351, 3.158], [-4.176, 4.176, 3.158], [-4.176, 8.351, 3.158], [0.0, 0.0, 3.158], [0.0, 4.176, 3.158], [-10.439, 8.351, 4.531], [-2.088, 8.351, 4.531], [-6.264, 8.351, 4.531], [2.088, 4.176, 4.531], [-2.088, 4.176, 4.531], [-6.265, 10.441, 5.897], [-2.084, 6.264, 5.909], [-6.256, 6.265, 5.901], [-10.453, 10.44, 5.904], [-2.099, 2.088, 5.91], [-8.349, 6.266, 7.477], [-8.357, 10.438, 7.478], [-4.171, 6.259, 7.499], [-0.012, 2.083, 7.504], [-0.005, 6.255, 7.517], [-8.348, 8.354, 9.044], [-4.164, 8.363, 9.053], [-0.009, -0.014, 9.065], [-4.172, 4.177, 9.086], [-0.02, 4.162, 9.095], [-6.259, 8.373, 10.441], [-10.431, 8.314, 10.445], [-6.273, 4.222, 10.473], [2.086, 4.111, 10.474], [-2.103, 4.169, 10.509], [-6.226, 10.435, 11.867], [-6.299, 6.333, 11.874], [-10.406, 10.364, 11.877], [-2.176, 6.316, 11.89], [-2.123, 2.023, 11.894], [-8.058, 5.412, 13.787], [-8.262, 9.215, 13.812], [-3.694, 5.794, 13.841], [-4.874, 7.596, 13.854], [-0.113, 0.47, 13.865], [-2.51, 4.011, 13.886], [1.868, 4.445, 13.892], [-9.247, 7.226, 13.867], [-4.681, 3.814, 13.889], [-2.706, 7.783, 13.897], [-0.31, 4.231, 13.902], [0.672, 6.21, 13.895], [-10.454, 9.017, 13.907], [0.875, 2.455, 13.9], [-7.274, 11.208, 13.898], [-7.076, 7.412, 13.901], [-6.071, 9.387, 13.928], [-9.444, 11.022, 13.923], [-5.872, 5.589, 13.966], [-1.292, 2.255, 13.988], [-1.495, 5.998, 14.001], [-8.106, 6.667, 15.685], [-3.734, 7.062, 15.7], [-8.299, 10.455, 15.699], [-9.291, 8.476, 15.709], [3.036, 3.911, 15.724], [-4.917, 8.863, 15.716], [-3.532, 3.293, 15.728], [-11.484, 8.279, 15.723], [-5.919, 6.878, 15.719], [-7.115, 8.671, 15.719], [-6.114, 10.659, 15.718], [0.846, 3.703, 15.732], [-1.545, 7.279, 15.729], [-0.142, 1.709, 15.728], [-1.343, 3.51, 15.735], [-6.922, 4.884, 15.726], [-10.487, 10.265, 15.73], [-4.719, 5.081, 15.737], [-2.546, 5.281, 15.742], [-0.342, 5.483, 15.745], [1.836, 5.687, 15.746], [-0.118, 0.44, 17.524], [-9.461, 10.98, 17.518], [-10.458, 8.991, 17.516], [-1.31, 2.228, 17.529], [1.871, 4.415, 17.523], [0.877, 2.428, 17.522], [0.676, 6.204, 17.525], [-0.319, 4.216, 17.534], [-4.697, 3.817, 17.528], [-1.514, 6.004, 17.53], [-2.508, 4.016, 17.524], [-5.892, 5.607, 17.522], [-2.71, 7.793, 17.516], [-3.703, 5.807, 17.516], [-8.078, 5.411, 17.506], [-4.896, 7.597, 17.513], [-9.266, 7.202, 17.508], [-6.087, 9.387, 17.515], [-7.083, 7.398, 17.511], [-7.277, 11.177, 17.514], [-8.273, 9.191, 17.511], [3.036, 3.894, 19.305], [-10.485, 10.256, 19.304], [-11.478, 8.267, 19.305], [1.841, 5.682, 19.307], [0.848, 3.693, 19.312], [-0.146, 1.706, 19.305], [-0.348, 5.484, 19.308], [-1.342, 3.495, 19.308], [-1.543, 7.273, 19.305], [-2.537, 5.284, 19.306], [-3.53, 3.295, 19.311], [-6.911, 4.886, 19.301], [-3.73, 7.073, 19.303], [-4.724, 5.086, 19.305], [-4.92, 8.864, 19.3], [-5.916, 6.875, 19.301], [-6.111, 10.654, 19.301], [-7.106, 8.665, 19.3], [-8.101, 6.676, 19.297], [-8.297, 10.455, 19.299], [-9.292, 8.467, 19.3], [-0.12, 0.435, 21.087], [-9.465, 10.973, 21.081], [-10.459, 8.986, 21.087], [-1.314, 2.223, 21.082], [1.868, 4.412, 21.089], [0.875, 2.424, 21.09], [0.673, 6.202, 21.089], [-0.32, 4.213, 21.09], [-4.696, 3.815, 21.089], [-1.515, 6.001, 21.083], [-2.509, 4.014, 21.09], [-5.89, 5.605, 21.083], [-2.709, 7.793, 21.087], [-3.703, 5.805, 21.085], [-8.076, 5.408, 21.082], [-4.895, 7.594, 21.085], [-9.268, 7.197, 21.082], [-6.086, 9.384, 21.086], [-7.082, 7.396, 21.085], [-7.278, 11.174, 21.087], [-8.273, 9.186, 21.084], [3.032, 3.892, 22.865], [-10.488, 10.253, 22.868], [-11.482, 8.266, 22.878], [1.838, 5.678, 22.864], [0.844, 3.69, 22.886], [-0.149, 1.702, 22.865], [-0.35, 5.478, 22.864], [-1.344, 3.493, 22.863], [-1.542, 7.27, 22.863], [-2.537, 5.279, 22.863], [-3.531, 3.29, 22.888], [-6.91, 4.882, 22.865], [-3.729, 7.069, 22.881], [-4.724, 5.08, 22.865], [-4.921, 8.86, 22.869], [-5.914, 6.873, 22.866], [-6.112, 10.652, 22.871], [-7.107, 8.663, 22.87], [-8.101, 6.673, 22.873], [-8.298, 10.453, 22.868], [-9.295, 8.465, 22.87]]}, "structure_relaxed_in_r2scan": {"lattice_angstrom": [[4.176, 4.176, 0.0], [-12.527, 8.351, 0.0], [2.717, -4.988, 40.361]], "species": ["Be", "Be", "Be", "Be", "Be", "Be", "Be", "Be", "Be", "Be", "Be", "Be", "Be", "Be", "Be", "Be", "Be", "Be", "Be", "Be", "Be", "Be", "Be", "Be", "Be", "Be", "Be", "Be", "Be", "Be", "Be", "Be", "Be", "Be", "Be", "Be", "Be", "Be", "Be", "Be", "Be", "Be", "Ga", "Ga", "Ga", "Ga", "Ga", "Sb", "Sb", "Sb", "Sb", "Sb", "Ga", "Ga", "Ga", "Ga", "Ga", "As", "As", "As", "As", "As", "Ga", "Ga", "Ga", "Ga", "Ga", "Sb", "Sb", "Sb", "Sb", "Sb", "Ga", "Ga", "Ga", "Ga", "Ga", "As", "As", "As", "As", "As", "Ga", "Ga", "Ga", "Ga", "Ga", "Sb", "Sb", "Sb", "Sb", "Sb", "Ga", "Ga", "Ga", "Ga", "Ga", "As", "As", "As", "As", "As", "Ga", "Ga", "Ga", "Ga", "Ga", "Sb", "Sb", "Sb", "Sb", "Sb", "Ga", "Ga", "Ga", "Ga", "Ga", "As", "As", "As", "As", "As", "Ga", "Ga", "Ga", "Ga", "Ga", "Be", "Be", "Be", "Be", "Be", "Be", "Be", "Be", "Be", "Be", "Be", "Be", "Be", "Be", "Be", "Be", "Be", "Be", "Be", "Be", "Be", "Be", "Be", "Be", "Be", "Be", "Be", "Be", "Be", "Be", "Be", "Be", "Be", "Be", "Be", "Be", "Be", "Be", "Be", "Be", "Be", "Be", "Be", "Be", "Be", "Be", "Be", "Be", "Be", "Be", "Be", "Be", "Be", "Be", "Be", "Be", "Be", "Be", "Be", "Be", "Be", "Be", "Be", "Be", "Be", "Be", "Be", "Be", "Be", "Be", "Be", "Be", "Be", "Be", "Be", "Be", "Be", "Be", "Be", "Be", "Be", "Be", "Be", "Be", "Be", "Be", "Be", "Be", "Be", "Be", "Be", "Be", "Be", "Be", "Be", "Be", "Be", "Be", "Be", "Be", "Be", "Be", "Be", "Be", "Be", "Be", "Be", "Be", "Be", "Be", "Be", "Be", "Be", "Be", "Be", "Be", "Be", "Be", "Be", "Be", "Be", "Be", "Be", "Be", "Be", "Be"], "cartesian_positions_angstrom": [[-4.03, 7.212, -15.717], [-8.401, 6.813, -15.716], [-3.829, 3.437, -15.706], [-6.415, 10.79, -15.699], [1.737, 2.04, -15.7], [-8.597, 10.594, -15.709], [-6.214, 7.015, -15.691], [1.54, 5.82, -15.694], [-2.834, 5.418, -15.687], [-1.835, 7.416, -15.683], [0.549, 3.832, -15.681], [-7.208, 5.017, -15.676], [-0.447, 1.849, -15.689], [2.736, 4.025, -15.674], [-9.597, 8.593, -15.672], [-1.634, 3.639, -15.676], [-5.027, 5.223, -15.668], [-5.226, 8.995, -15.664], [-11.779, 8.4, -15.67], [-7.405, 8.797, -15.67], [-0.648, 5.628, -15.678], [-2.89, 6.706, -13.945], [-7.262, 6.301, -13.931], [-9.597, 9.879, -13.934], [-2.678, 2.938, -13.918], [-5.225, 10.291, -13.928], [-7.453, 10.08, -13.911], [-5.034, 6.514, -13.91], [-1.455, 1.121, -13.895], [-0.663, 6.911, -13.877], [0.705, 1.328, -13.873], [1.707, 3.326, -13.844], [-4.058, 8.486, -13.835], [-8.43, 8.088, -13.835], [-3.858, 4.712, -13.832], [0.516, 5.109, -13.834], [-1.664, 4.912, -13.814], [-8.629, 11.864, -13.828], [-0.475, 3.122, -13.83], [-10.616, 7.902, -13.758], [-6.048, 4.516, -13.736], [-6.244, 8.301, -13.717], [-2.029, 6.409, -11.883], [-6.283, 10.326, -11.88], [-6.232, 6.346, -11.879], [-2.076, 2.092, -11.878], [-10.484, 10.292, -11.883], [-8.347, 6.263, -10.279], [-8.377, 10.406, -10.271], [-4.138, 6.3, -10.271], [-0.01, 2.068, -10.242], [0.027, 6.29, -10.245], [-4.164, 8.368, -8.656], [-4.158, 4.208, -8.658], [0.004, 4.18, -8.66], [-8.359, 8.338, -8.656], [-8.361, 12.499, -8.657], [-10.446, 8.338, -7.284], [-2.076, 8.366, -7.285], [-6.262, 8.352, -7.289], [2.085, 4.169, -7.28], [-2.079, 4.187, -7.28], [-6.265, 10.432, -5.907], [-2.084, 6.277, -5.908], [-6.262, 6.272, -5.907], [-10.442, 10.43, -5.908], [-2.087, 2.09, -5.909], [-8.351, 6.264, -4.326], [0.0, 6.264, -4.326], [-4.176, 6.264, -4.326], [-8.351, 10.439, -4.326], [0.0, 2.088, -4.326], [-8.351, 8.351, -2.748], [-4.176, 4.176, -2.748], [-4.176, 8.351, -2.748], [0.0, 0.0, -2.748], [0.0, 4.176, -2.748], [-10.439, 8.351, -1.374], [-2.088, 8.351, -1.374], [-6.264, 8.351, -1.374], [2.088, 4.176, -1.374], [-2.088, 4.176, -1.374], [-6.264, 10.439, 0.0], [-2.088, 6.264, 0.0], [-6.264, 6.264, 0.0], [-10.439, 10.439, 0.0], [-2.088, 2.088, 0.0], [-8.351, 6.264, 1.579], [0.0, 6.264, 1.579], [-4.176, 6.264, 1.579], [-8.351, 10.439, 1.579], [0.0, 2.088, 1.579], [-8.351, 8.351, 3.158], [-4.176, 4.176, 3.158], [-4.176, 8.351, 3.158], [0.0, 0.0, 3.158], [0.0, 4.176, 3.158], [-10.439, 8.351, 4.531], [-2.088, 8.351, 4.531], [-6.264, 8.351, 4.531], [2.088, 4.176, 4.531], [-2.088, 4.176, 4.531], [-6.266, 10.44, 5.9], [-2.086, 6.262, 5.906], [-6.26, 6.264, 5.902], [-10.447, 10.439, 5.904], [-2.093, 2.087, 5.908], [-8.351, 6.264, 7.473], [-8.355, 10.44, 7.477], [-4.175, 6.258, 7.484], [-0.006, 2.084, 7.49], [-0.002, 6.255, 7.494], [-8.349, 8.352, 9.043], [-4.17, 8.355, 9.044], [-0.006, -0.008, 9.059], [-4.175, 4.172, 9.061], [-0.008, 4.166, 9.071], [-6.259, 8.364, 10.429], [-10.43, 8.323, 10.434], [-6.271, 4.204, 10.441], [2.087, 4.137, 10.452], [-2.099, 4.173, 10.456], [-6.22, 10.425, 11.878], [-6.277, 6.299, 11.878], [-10.41, 10.381, 11.887], [-2.154, 6.293, 11.888], [-2.124, 2.056, 11.896], [-8.077, 5.403, 13.789], [-8.277, 9.204, 13.806], [-3.709, 5.79, 13.833], [-4.896, 7.591, 13.853], [-0.127, 0.462, 13.859], [-2.518, 4.012, 13.908], [1.86, 4.43, 13.906], [-9.263, 7.222, 13.869], [-4.699, 3.808, 13.883], [-2.719, 7.785, 13.895], [-0.325, 4.224, 13.896], [0.659, 6.207, 13.882], [-10.465, 9.002, 13.916], [0.859, 2.452, 13.894], [-7.293, 11.204, 13.89], [-7.094, 7.407, 13.891], [-6.088, 9.374, 13.942], [-9.454, 11.017, 13.925], [-5.886, 5.58, 13.975], [-1.297, 2.251, 13.984], [-1.503, 5.993, 13.999], [-8.107, 6.671, 15.69], [-3.734, 7.069, 15.704], [-8.298, 10.455, 15.7], [-9.294, 8.478, 15.714], [3.035, 3.912, 15.731], [-4.92, 8.866, 15.713], [-3.529, 3.298, 15.727], [-11.478, 8.282, 15.724], [-5.92, 6.881, 15.722], [-7.112, 8.673, 15.722], [-6.111, 10.66, 15.721], [0.852, 3.706, 15.733], [-1.548, 7.283, 15.735], [-0.139, 1.709, 15.725], [-1.344, 3.512, 15.742], [-6.919, 4.887, 15.728], [-10.482, 10.264, 15.732], [-4.72, 5.085, 15.728], [-2.543, 5.284, 15.741], [-0.34, 5.486, 15.739], [1.841, 5.687, 15.744], [-0.118, 0.437, 17.521], [-9.463, 10.98, 17.512], [-10.454, 8.989, 17.517], [-1.31, 2.23, 17.522], [1.873, 4.415, 17.525], [0.878, 2.427, 17.518], [0.676, 6.204, 17.522], [-0.32, 4.214, 17.53], [-4.699, 3.815, 17.524], [-1.514, 6.004, 17.523], [-2.508, 4.015, 17.527], [-5.89, 5.605, 17.517], [-2.71, 7.792, 17.516], [-3.703, 5.805, 17.514], [-8.078, 5.408, 17.506], [-4.899, 7.596, 17.51], [-9.269, 7.201, 17.506], [-6.085, 9.385, 17.514], [-7.082, 7.396, 17.509], [-7.277, 11.176, 17.511], [-8.273, 9.187, 17.509], [3.033, 3.898, 19.308], [-10.486, 10.26, 19.307], [-11.479, 8.275, 19.31], [1.841, 5.687, 19.311], [0.847, 3.7, 19.317], [-0.151, 1.711, 19.307], [-0.352, 5.488, 19.309], [-1.344, 3.499, 19.312], [-1.545, 7.276, 19.308], [-2.536, 5.29, 19.31], [-3.532, 3.301, 19.317], [-6.911, 4.892, 19.304], [-3.733, 7.079, 19.309], [-4.728, 5.089, 19.305], [-4.925, 8.868, 19.302], [-5.918, 6.878, 19.302], [-6.113, 10.656, 19.303], [-7.107, 8.672, 19.304], [-8.107, 6.681, 19.302], [-8.304, 10.46, 19.302], [-9.296, 8.471, 19.303], [-0.116, 0.436, 21.094], [-9.461, 10.974, 21.084], [-10.452, 8.988, 21.09], [-1.309, 2.224, 21.086], [1.875, 4.413, 21.096], [0.879, 2.423, 21.094], [0.679, 6.201, 21.093], [-0.317, 4.213, 21.097], [-4.693, 3.815, 21.096], [-1.509, 6.002, 21.085], [-2.503, 4.014, 21.098], [-5.883, 5.605, 21.084], [-2.702, 7.792, 21.093], [-3.698, 5.803, 21.089], [-8.072, 5.407, 21.086], [-4.892, 7.594, 21.091], [-9.264, 7.197, 21.086], [-6.08, 9.384, 21.087], [-7.077, 7.395, 21.092], [-7.274, 11.173, 21.093], [-8.268, 9.186, 21.089], [3.035, 3.899, 22.88], [-10.485, 10.26, 22.877], [-11.477, 8.275, 22.891], [1.843, 5.687, 22.874], [0.848, 3.7, 22.9], [-0.148, 1.71, 22.876], [-0.349, 5.485, 22.875], [-1.34, 3.501, 22.881], [-1.538, 7.278, 22.88], [-2.532, 5.289, 22.874], [-3.528, 3.301, 22.902], [-6.907, 4.891, 22.876], [-3.727, 7.078, 22.895], [-4.724, 5.087, 22.874], [-4.921, 8.867, 22.879], [-5.911, 6.88, 22.878], [-6.11, 10.658, 22.881], [-7.103, 8.671, 22.882], [-8.102, 6.681, 22.885], [-8.3, 10.461, 22.878], [-9.294, 8.471, 22.881]]}}], "notes_on_the_results": {"notes": ["at electron barriers under 0.19 eV the Fermi level is inside r²SCAN's own conduction band, whose electrons may hold the barrier up", "the search could add or remove atoms at the chemical potentials given, as if from a reservoir, and the interface energy includes what that gained; had the two crystals been their only source, with pure elements left over or the alloy's proportions shifted, the same cells would give 1.50 J/m², or less if those elements reacted in turn", "along (001) this ordered alloy is a stack of pure planes, and the search tried only three of each face's four endings, so which parent compound's layer meets the contact, and a surplus of up to a plane, may come from that limit or from only a slight preference"]}, "run_times": ["structure search with the learned potential PET-MAD, 4 runs (185 to 253 atoms): 1,180 to 1,536 s each on 16 vCPUs (AMD EPYC).", "r²SCAN relaxation in our DFT code, 3 runs (185 to 253 atoms): 312 to 422 s each on 16 vCPUs (AMD EPYC, Intel Xeon).", "r²SCAN single point in our DFT code (195 atoms): 1,103 s on 16 vCPUs (AMD EPYC).", "r²SCAN single point in our DFT code (185 atoms): 287 s on 16 vCPUs (AMD EPYC).", "r²SCAN single point in our DFT code (253 atoms): 138 s on 60 vCPUs (AMD EPYC)."]}